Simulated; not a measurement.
{"formula": "Sr2Pd2In", "space_group": "C2/c", "property": "surface energy and work function", "of": {"face": "(0 0 1)", "terminations": ["In, with Sr at 0.83 Å beneath it as cut", "Sr, with 2 Pd at 1.20 Å beneath it as cut"]}, "method": {"name": "r²SCAN on a slab", "program": "dft", "known_error": "In our r²SCAN tests, work functions were 0.2 eV too low on average and up to 0.7 (37 faces of 16 crystals), and five elements' mean surface energies within 21% of measurement; compounds' are untested."}, "notes": ["The surface stress is rough: in our test on one face of a metal, it went from 0.8 to 1.9 N/m with the mesh and the thickness.", "The cut breaks 12.6 Sr–In (3.56 to 3.64 Å), 12.6 Sr–Pd (3.25 to 3.30 Å), 9.5 Sr–Sr (3.86 to 3.89 Å) and 6.3 Pd–In (2.75 to 2.77 Å) bonds per nm², for the two new faces together.", "The slab's two sides differ, so its energy and stress are their means, and any pair of numbers is in the order of the terminations.", "The slab is bare and stoichiometric. A learned potential (PET-OMat) chose its cut and starting positions, from which r²SCAN relaxed it, with its middle held. A reconstruction may have been missed, and no other thickness was tried."], "caution": "The crystal's structure or ground state is in some doubt; see the notes after the results.", "structure": {"cell": {"a": 10.469, "b": 6.052, "c": 8.35, "beta": 103.7}, "sites": [["Sr", "8f", 0.1484, 0.1409, 0.1474], ["Pd", "8f", 0.1338, 0.3634, 0.503], ["In", "4e", 0, 0.6332, 0.25]], "relaxed_in": "r²SCAN", "starting_structure": "a measured one from the Crystallography Open Database", "slab": {"atoms": 20, "thickness_A": 16.2, "surface_cell": {"a": 6.05, "b": 6.05, "gamma": 119.9}}}, "values": {"mean_surface_energy_J_per_m2": 0.9, "work_function_eV": [3.32, 2.31], "mean_tensile_surface_stress_averaged_over_directions_N_per_m": 1.0, "outer_atoms_move_out_from_slab_middle_A": [{"In": -0.19}, {"Sr": -0.06}]}, "ground_state": {"method": "r²SCAN", "program": "dft", "energy_above_hull_meV_per_atom": 0, "magnetic_order": "none"}, "notes_on_the_results": {"notes": ["Another cut of this face gives 0.86 J/m², as the mean of its two sides.", "Another cut of this face gives 0.86 J/m².", "The remaining notes are on the crystal's structure and ground state.", "Learned potentials relaxed some other structures of this formula and put them higher, and DFT didn't calculate them, so one may still be lower."]}, "run_times": {"this_property": ["The learned potential PET-OMat, first guess at the structure, which DFT may not use (10 atoms): 15 s on 4 vCPUs (AMD EPYC).", "The learned potential PET-OMat, screening and relaxations of candidate slabs, 3 runs (at most 112 atoms): from 33 s (1 face) to 2.2 min (15 faces) on 16 vCPUs (Intel Xeon), summing to 3.9 min.", "r²SCAN relaxation in a fixed cell, 5 runs (cell with vacuum): from 37 s (30 atoms, 24 k-points, 4 steps) to 1.8 min (40 atoms, 24 k-points, 4 steps) on 16 vCPUs (AMD EPYC), summing to 6.0 min.", "r²SCAN single point, 10 runs: from 20 s (10 atoms, 648 k-points) to 2.4 min (40 atoms, 54 k-points, cell with vacuum) on 16 vCPUs (AMD EPYC), summing to 12 min.", "Together these used 5.8 vCPU-hours.", "These runs were for 5 cuts of its faces together."]}}